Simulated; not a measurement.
{"formula": "BaTi2As2", "space_group": "I4/mmm", "property": "relaxed structure and formation energy", "method": {"name": "r²SCAN", "program": "dft", "known_error": "On compounds other than oxides and halides in our tests, it missed measured formation enthalpies by 0.06 eV per atom and volumes by 1.6% on average. Its competing phases and elements may have used any of our builds. Put on one zero, their energies agreed within 0.13 meV per atom in nine of ten, but about one magnetic run in fifty ended in another state."}, "notes": ["A learned potential took the relaxation's first steps, and DFT finished it. No distortion of lower symmetry was looked for, except any that an order of spins or orbitals brings, so the crystal may be unstable against one.", "The hull is built from a list of measured and predicted phases of these elements, in the same method. Most of those were relaxed by a learned potential and then loosely by DFT, which in a few left the potential's cell as it was.", "In our tests the cohesive energies of 22 transition metals missed by 0.4 eV per atom on average, and a compound carries its elements' errors in proportion.", "The states at the Fermi level are averaged over about 0.1 eV.", "Our list of phases has no other structure of this formula, so none was compared."], "caution": "Some of these results are doubtful; see the notes after them.", "values": {"formation_energy_eV_per_atom": -1.076, "energy_above_hull_meV_per_atom": 80, "cohesive_energy_eV_per_atom": 4.5, "band_gap_eV": 0.0, "states_at_fermi_level_per_eV_per_atom": 0.8, "unenhanced_sommerfeld_coefficient_mJ_per_K2_per_mol_of_atoms": 1.89, "density_g_per_cm3": 5.38, "volume_Å3_per_atom": 23.63, "magnetic_order": "antiferromagnetic", "kind_of_order_is_decided_in_this_method": false, "net_moment_μB_per_formula_unit": 0.0, "dimensions_of_bonding": 3, "is_polar": false, "nearest_neighbours_Å": {"Ti–As": 2.57, "Ba–As": 3.5}, "neighbours": {"Ba": "8 As at 3.50 Å [BaAs₈ cube]", "Ti": "4 As at 2.57 Å and 4 Ti at 2.93 Å [TiAs₄ tetrahedron]", "As": "4 Ti at 2.57 Å and 4 Ba at 3.50 Å"}, "lowest_mixture_of_other_formulas": [{"formula": "Ti12As7", "space_group": "P-6", "share_of_atoms": 0.475, "formation_energy_eV_per_atom": -0.997, "structure_is_from": "our own calculations"}, {"formula": "Ba4TiAs4", "space_group": "P-43n", "share_of_atoms": 0.45, "formation_energy_eV_per_atom": -1.359, "structure_is_from": "the Materials Project"}, {"formula": "Ti2As", "space_group": "Pnma", "share_of_atoms": 0.075, "formation_energy_eV_per_atom": -0.938, "structure_is_from": "OQMD"}], "energy_above_that_mixture_meV_per_atom": 80}, "structure": {"cell": {"a": 4.146, "c": 13.749}, "sites": [["Ba", "2a", 0, 0, 0], ["Ti", "4d", 0, 0.5, 0.25], ["As", "4e", 0, 0, 0.3611]], "relaxed_in": "r²SCAN", "before_relaxation": {"source": "a calculated one from the Alexandria database", "space_group": "I4/mmm", "cell": {"a": 4.167, "c": 13.695}, "sites": [["Ba", "2a", 0, 0, 0], ["Ti", "4d", 0, 0.5, 0.25], ["As", "4e", 0, 0, 0.3625]]}}, "notes_on_the_results": {"notes": ["Through its 8 As, Ba shares faces with 4 Ba, edges with 4 Ba and 8 Ti, and corners with 16 Ti. Through its 4 As, Ti shares edges with 4 Ba and 4 Ti, and corners with 8 Ba and 4 Ti (Ti–As–Ti 107°).", "The formation energy is relative to bcc Ba, ω-Ti (lower in r²SCAN than its usual form) and black As (not its usual form).", "The magnetic order is undecided, since the lowest states are too close to rank with confidence. Only some starts reach its moments, and DFT often gives such a metal moments that the real one lacks, so this one's may not be real."]}, "run_times": {"relaxation_and_ground_state": ["The learned potential PET-MAD, first guess at the structure, which DFT may not use (5 atoms): 11 s on 4 vCPUs (AMD EPYC).", "r²SCAN single point, 11 runs: from 7 s (5 atoms, 72 k-points, spin-polarised) to 50 s (10 atoms, 144 k-points, spin-polarised, light settings) on 4 vCPUs (Intel Xeon), summing to 3.6 min.", "r²SCAN single point, 3 runs (spin-polarised): from 8 s (20 atoms, 72 k-points, light settings) to 15 s (10 atoms, 400 k-points) on 16 vCPUs (AMD EPYC), summing to 35 s.", "r²SCAN relaxation (5 atoms, 400 k-points, 5 steps): 18 s on 4 vCPUs (Intel Xeon).", "r²SCAN relaxation, 2 runs (5 atoms, 400 k-points, spin-polarised): 8 s (4 steps) and 10 s (2 steps) on 16 vCPUs (AMD EPYC).", "r²SCAN single point with band energies (10 atoms, 400 k-points, bands at 173 k-points, spin-polarised): 39 s on 16 vCPUs (AMD EPYC).", "Together these used 41 vCPU-minutes."]}}